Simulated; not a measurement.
{"property": "migration barrier of a dopant or an impurity", "host": "LaAlO3", "host_structure": "rhombohedral", "guest": "Pd", "defect": "interstitial Pd", "charge": 2, "unpaired_electrons": 0, "choice_of_charge": "A rough first look in r²SCAN tried the charges +2, +1 and 0. This one was taken as the lowest of those over part of the gap. It needn't be the stable one at a given Fermi level.", "definition": "The highest point of the lowest path that was found on which the guest can travel without end in at least one direction, counted from the defect's lowest form (a form is a relaxed local minimum), at a fixed charge and spin. As for diffusion in equilibrium, the path needn't pass through that form, though a guest that starts there has to get out of it first. The guest may take a host atom's site while that atom stays beside it (within 3.3 Å for the lowest form, unless the path has a lower one, and about 4.7 Å on the way, or 0.3 Å more in the larger cell). It leaves out the energy to form the defect, and any trapping at others.", "method": "Plane-wave PAW DFT in our DFT code, on the host's r²SCAN lattice, with the supercell fixed and all atoms free. Forms were relaxed from many starts and joined by climbing-image elastic bands, in r²SCAN at 420 eV, in 80 sites with one mean-value k-point. The search then went on from its low forms and hops in 270 sites with the Γ point. In all it took 102 relaxations and 90 bands in r²SCAN. r²SCAN's barrier is from single points on the deciding structures, at 520 eV with one mean-value k-point. HSE06's adds to each of those the change from r²SCAN to HSE06 in the 80-site cell, where both relaxed the forms and the bands. HSE06 had no search of its own. The barrier has no spin polarisation. Single points at 420 eV, with the searches' k-points, then tested the lowest form and the highest saddle against r²SCAN's triplet and, if that lay under 2.5 eV above, against a start with opposite spins. Warnings about magnetism can come from those. A charged cell has a uniform background, and no correction, which would nearly cancel in a barrier. There is no zero-point, thermal, spin–orbit or added dispersion term.", "known_errors": "Against measured barriers of interstitials, r²SCAN missed 13 in covalent semiconductors, mostly silicon, by 0.11 eV on average (at worst 0.75 too low); 5 of H, Li and He in TiO₂, SnO₂ and In₂O₃ by 0.42 eV on average (at worst 1.15 too low); and 10 loosely measured ones, most in nitrides, by 0.43 eV on average (at worst 1.15 too low). HSE06 did about as well. None was of a halogen or in HfO₂, ZrO₂ or Al₂O₃, and a measured barrier can include trapping or be along a harder direction. The search can miss a lower form or path. A second one, with other random starts and twice the effort, moved 3 of 97 barriers by over 0.1 eV. VASP, on the same structures, came within 0.02 eV of 18 r²SCAN barriers of closed-shell defects in hosts with a gap, on average, and 0.11 at worst.", "migration_barrier_eV": {"r2SCAN": 3.3, "HSE06": 3.35}, "r2SCAN_barrier_is_for_travel": "in all three dimensions, to within about 0.05 eV", "directions": {"about": "These are r²SCAN's as relaxed, and those by extent count from form A. Directions and planes are in the conventional cell, and stand for their equivalents, which together may span more dimensions than one path does. All but the lowest had a lighter search, and so are upper bounds.", "r2SCAN_barriers_by_extent_of_travel_eV": {"along [2 1 1]": 3.33, "in all three dimensions": 3.33}}, "path": {"about": "Structures and energies here are r²SCAN's as relaxed, before the final single points, and energies count from form A. A letter stands for all of a form's copies by symmetry, and a hop may be taken either way. Up to five of the lowest forms are listed, with those on the path. Other atoms than those named may lie well off their sites.", "forms": {"A": {"r2SCAN_energy_eV": 0.0, "is": "Pd between the sites. Nearest to the guest are 4 O at 1.98 to 1.99 Å."}, "B": {"r2SCAN_energy_eV": 2.6, "is": "Pd between the sites. Nearest to the guest are 4 O at 1.89 to 2.14 Å and 1 Al at 2.27 Å."}, "C": {"r2SCAN_energy_eV": 2.65, "is": "Pd between the sites. Nearest to the guest are 4 O at 1.89 to 2.14 Å and 1 Al at 2.27 Å."}, "D": {"r2SCAN_energy_eV": 2.66, "is": "Pd 0.9 Å from a site of O, with a displaced O atom 1.9 Å from it. Nearest to the guest are 4 O at 1.89 to 2.14 Å and 1 Al at 2.27 Å."}, "E": {"r2SCAN_energy_eV": 2.66, "is": "Pd between the sites. Nearest to the guest are 4 O at 1.89 to 2.14 Å and 1 Al at 2.27 Å."}}, "hops": [{"hop": 1, "between": ["A", "D"], "largest_moves": "Pd by 1.2 Å", "r2SCAN_energies_along_it_eV": [0.0, 0.06, 0.07, 0.07, 0.28, 2.99, 2.71, 2.69, 2.66]}, {"hop": 2, "between": ["D", "D"], "largest_moves": "O by 1.5 Å and Pd by 1.1 Å", "r2SCAN_energies_along_it_eV": [2.66, 2.7, 2.86, 3.33, 2.85, 2.7, 2.66], "is_the_highest": true, "its_moments_or_occupations_change_on_the_way": true}], "a_sequence_of_hops_that_repeats": [1, 2, 1], "at_the_highest_saddle": "Nearest to the guest are 3 O at 1.92 to 2.01 Å and 1 La at 2.23 Å."}, "r2SCAN_as_relaxed_by_sites_in_the_supercell_eV": {"80": 3.35, "270": 3.33, "80, for the larger cell's form and saddle": 3.37}, "structures": {"about": "The cells are the host's r²SCAN ones. The atoms are those within 4.5 Å of the guest, in Å from it, as r²SCAN relaxed them. The saddle needn't lie beside the lowest form.", "space_group": "R-3c (167)", "conventional_cell_ang": [[5.368, 0.0, 0.0], [-2.684, 4.649, 0.0], [0.0, 0.0, 13.11]], "supercell_ang": [[-8.052, -4.649, 13.11], [-8.052, 4.649, -13.11], [0.0, -9.297, -13.11]], "lowest_form": ["Pd 0.00 0.00 0.00", "O 0.08 1.57 1.20", "O -0.08 -1.57 -1.20", "O -1.48 -0.76 1.07", "O 1.48 0.76 -1.07", "La 1.77 -1.05 1.45", "La -1.77 1.05 -1.45", "Al 1.38 -0.80 -2.25", "Al -1.38 0.80 2.25", "Al -1.38 -2.40 0.00", "Al 1.38 2.40 0.00", "O 0.11 -2.95 1.11", "O -0.11 2.96 -1.11", "O -0.05 -0.17 3.27", "O 0.05 0.17 -3.27", "O 2.61 -1.70 -1.06", "O -2.61 1.70 1.06", "O -2.78 -1.67 -1.11", "O 2.78 1.67 1.10", "O -1.23 2.28 3.35", "O 1.23 -2.27 -3.35", "O -1.25 -3.93 -1.03", "O 1.25 3.93 1.03", "O 2.77 -0.07 -3.22", "O -2.77 0.07 3.22", "O -2.59 -3.17 1.16", "O 2.59 3.17 -1.16", "La -1.34 -2.34 3.30", "La 1.34 2.34 -3.30", "O 2.68 0.07 3.31", "O -2.68 -0.07 -3.31", "La 1.35 -3.89 -1.09", "La -1.35 3.89 1.09", "O 4.06 -0.75 1.06", "O -4.06 0.75 -1.06", "La 1.37 2.33 3.32", "La -1.37 -2.33 -3.32", "La -4.07 -0.76 1.09", "La 4.07 0.76 -1.09", "O 1.50 -2.41 3.40", "O -1.50 2.41 -3.40", "O 2.83 -3.19 1.19", "O -2.83 3.19 -1.20"], "highest_saddle": ["Pd 0.00 0.00 0.00", "O -0.96 1.67 0.00", "O 1.74 1.02 0.00", "O -1.75 -1.00 0.00", "La 1.11 -1.93 0.00", "O 0.50 0.51 -2.32", "O -0.69 -0.18 2.32", "Al 0.71 2.14 -1.23", "Al -2.21 0.45 1.23", "O 2.09 -0.61 2.16", "O -0.52 -2.11 -2.16", "La 0.67 2.00 2.27", "La -2.07 0.42 -2.27", "Al 3.35 0.32 1.12", "Al -1.95 -2.74 -1.12", "Al 0.68 -1.18 3.28", "Al 0.68 -1.18 -3.28", "O 2.16 -1.87 -2.19", "O 0.54 -2.81 2.19", "O 0.91 3.56 -0.06", "O -3.54 0.99 0.06", "O 3.51 -1.28 0.00", "O -0.64 -3.68 0.00", "O -0.53 2.96 -2.26", "O -2.30 1.94 2.26", "O 2.18 2.57 -2.18", "O -3.32 -0.60 2.18", "La 3.38 0.36 -2.23", "La -2.00 -2.74 2.23", "La -2.10 3.64 0.00", "O 3.17 1.89 2.16", "O -3.22 -1.80 -2.16", "O 2.15 -3.73 0.00", "O 0.88 0.36 4.39", "O -0.75 -0.59 -4.39"]}, "warnings_in_any_run_including_those_set_aside": {"cutoff_below_recommended": "The cutoff of 420 eV is below the recommended 500 eV.", "changed_orbitals": "An atom's p, d or f electrons moved to other orbitals or atoms between two SCF runs.", "neb_electronic_states": "The barrier may be based on energies from two different electronic states.", "neb_end_point": "The first end point is at least 0.032 eV higher than another geometry on the same side of the energy maximum, so the barrier from this end point is underestimated.", "barrier_in_doubt": "The path is highest at an end point, so it has no barrier, to the accuracy of force_tolerance.", "lost_moment": "An atom or the cell lost its initial magnetic moment."}, "run_times": ["a first look at one charge, with several r²SCAN relaxations side by side, in our DFT code (81 atoms): 331 s on 16 vCPUs (AMD EPYC).", "a stretch of the search, which is many r²SCAN relaxations and elastic bands, in our DFT code, 5 runs (81 to 271 atoms): 670 to 12,201 s each on 16 vCPUs (AMD EPYC).", "r²SCAN single point, in our DFT code, 2 runs (81 atoms): 18 to 19 s each on 16 vCPUs (AMD EPYC).", "r²SCAN single point, at the higher cutoff and on the finer mesh, in our DFT code, 4 runs (271 atoms): 107 to 128 s each on 16 vCPUs (AMD EPYC).", "relaxations in r²SCAN and then in HSE06, in our DFT code (81 atoms): 69 s on 16 vCPUs (AMD EPYC).", "elastic bands in r²SCAN and then in HSE06, with their ends' relaxations, in our DFT code, 3 runs (81 atoms): 285 to 487 s each on 16 vCPUs (AMD EPYC).", "HSE06 single point, in our DFT code (81 atoms): 60 s on 16 vCPUs (AMD EPYC).", "r²SCAN single points that test a closed shell against spin-polarised states, in our DFT code (271 atoms): 338 s on 16 vCPUs (AMD EPYC).", "r²SCAN and HSE06 single points that test a closed shell against spin-polarised states, in our DFT code, 2 runs (81 atoms): 205 to 215 s each on 16 vCPUs (AMD EPYC)."]}